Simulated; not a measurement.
{"formula": "C6H17AsN2O5", "space_group": "P-1", "property": "band gap", "method": {"name": "HSE06, without phonons or spin–orbit coupling, but for the values that name the coupling", "program": "dft", "known_error": "In our tests on crystals of molecules or rare-gas atoms, HSE06's gap was 2 to 4.6 eV narrower than our G₀W₀'s and 3.8 narrower than one measured band gap, though 0.3 above one edge of absorption."}, "notes": ["Coordinates of k are in the reciprocal axes of the conventional cell."], "structure": {"cell": {"a": 6.801, "b": 8.844, "c": 9.202, "alpha": 91.27, "beta": 103.34, "gamma": 111.56}, "sites": [["C", "2i", 0.0234, 0.1035, 0.1607], ["C", "2i", 0.0265, 0.6415, 0.8498], ["C", "2i", 0.0653, 0.3928, 0.3224], ["C", "2i", 0.0842, 0.1229, 0.3339], ["C", "2i", 0.2573, 0.8436, 0.6634], ["C", "2i", 0.3235, 0.8897, 0.8353], ["H", "2i", 0.0061, 0.4757, 0.3711], ["H", "2i", 0.0159, 0.0061, 0.3769], ["H", "2i", 0.0371, 0.2584, 0.5054], ["H", "2i", 0.0543, 0.0258, 0.8827], ["H", "2i", 0.105, 0.4102, 0.0946], ["H", "2i", 0.1488, 0.5885, 0.8872], ["H", "2i", 0.1164, 0.7846, 0.2407], ["H", "2i", 0.1677, 0.1598, 0.1184], ["H", "2i", 0.2099, 0.8344, 0.0971], ["H", "2i", 0.2435, 0.4415, 0.356], ["H", "2i", 0.2599, 0.1778, 0.3842], ["H", "2i", 0.3101, 0.9504, 0.6035], ["H", "2i", 0.3184, 0.7536, 0.6303], ["H", "2i", 0.3866, 0.0219, 0.8636], ["H", "2i", 0.4484, 0.845, 0.8893], ["H", "2i", 0.4178, 0.7646, 0.2787], ["H", "2i", 0.4664, 0.3874, 0.1027], ["As", "2i", 0.3505, 0.3528, 0.7768], ["O", "2i", 0.0919, 0.3019, 0.6785], ["O", "2i", 0.2523, 0.8386, 0.2089], ["O", "2i", 0.3844, 0.29, 0.9455], ["O", "2i", 0.4661, 0.2742, 0.6616], ["O", "2i", 0.4825, 0.5632, 0.7877], ["N", "2i", 0.0132, 0.7662, 0.6144], ["N", "2i", 0.1323, 0.8188, 0.8974]], "relaxed_in": "r²SCAN+rVV10", "starting_structure": "a measured one from the Crystallography Open Database"}, "values": {"band_gap_eV": 5.59, "gap_type": "indirect, but nearly direct", "valence_top_at": "zone-boundary point k = (0.5, 0, 0)", "conduction_bottom_at": "Γ", "least_direct_gap_eV": 5.62, "least_direct_gap_at": "Γ", "band_gap_with_spin_orbit_eV": 5.59}, "ground_state": {"method": "r²SCAN+rVV10", "program": "dft", "energy_above_hull_meV_per_atom": 143, "band_gap_eV": 4.45, "magnetic_order": "none"}, "notes_on_the_results": {"notes": ["Spin–orbit coupling doesn't change the gap in r²SCAN on this structure, and so is taken not to change HSE06's."]}, "run_times": {"this_property": ["HSE06 single point with band energies (62 atoms, 12 k-points, bands at 6 k-points): 27 s on 16 vCPUs (Intel Xeon).", "r²SCAN single point, 2 runs (62 atoms): 10 s (24 k-points) and 21 s (90 k-points) on 16 vCPUs (Intel Xeon).", "r²SCAN single point with band energies, 2 runs (62 atoms, 24 k-points): 17 s (bands at 15 k-points) and 60 s (bands at 93 k-points) on 16 vCPUs (Intel Xeon).", "r²SCAN+SOC single point with band energies (62 atoms, 24 k-points, with a search for the band edges over many further k-points): 27 s on 16 vCPUs (AMD EPYC).", "Together these used 43 vCPU-minutes.", "Of these, the runs added for a study of the band edges with spin–orbit coupling (methods run: r²SCAN, r²SCAN+SOC) used 36 vCPU-minutes.", "A calculation may also rest on runs that weren't added for it."]}}